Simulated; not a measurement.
{"formula": "Ag2InAlO4", "space_group": "P-3m1", "property": "phonon spectrum", "method": {"name": "harmonic phonons by finite displacements in r²SCAN", "program": "The DFT code for the forces and phonopy 4.13 for the interpolation, with our own scripts for the force constants and sums", "known_error": "In our tests of r²SCAN on insulators without moments, the highest optical frequency at Γ, without any longitudinal shift, was typically 1.3% from the measured one (91 crystals) and the entropy at 298 K 1.2% (62), with nine in ten within about 6 and 4%, but one soft polar mode was 30% too low."}, "notes": ["The force constants are from frozen waves at 8 distinct wavevectors, on a superlattice that is at least 12 Å across.", "The LO–TO splitting is from Born charges and ε∞ found by perturbation theory with r²SCAN.", "The optical frequencies at Γ are without the shift of the longitudinal modes.", "The sums over the modes are given whether or not the crystal survives to each temperature, and leave out anharmonicity and thermal expansion.", "An instability between the calculated wavevectors could be missed, as could a weak one to a uniform strain.", "The Debye temperature is that of a Debye spectrum with the same mean frequency, and can lie far from the usual one, which rests on the sound waves.", "The dispersion's lines are in the reciprocal axes of the conventional cell, and run from Γ up to the wave that doubles the primitive cell. A point with * is interpolated, which is least sure for the lowest branches, and can make a real mode imaginary. At ζ = 0 the longitudinal modes have their shift for that direction.", "The remaining notes are on the crystal's structure and ground state.", "r²SCAN puts Cu's and Ag's filled d levels too high, so such a compound's gap is typically 0.8 to 1.5 eV too narrow, and can close."], "structure": {"cell": {"a": 3.071, "c": 12.557}, "sites": [["Ag", "2d", "1/3", "2/3", 0.2604], ["In", "1a", 0, 0, 0], ["Al", "1b", 0, 0, 0.5], ["O", "2d", "1/3", "2/3", 0.094], ["O", "2d", "1/3", "2/3", 0.4279]], "relaxed_in": "r²SCAN", "starting_structure": "a calculated one from the Open Quantum Materials Database"}, "values": {"has_imaginary_modes": false, "highest_frequency_cm-1": 740, "optical_frequencies_at_gamma_cm-1": [31, 31, 58, 58, 91, 91, 185, 202, 341, 358, 358, 360, 360, 379, 379, 394, 394, 572, 654, 690, 701], "highest_longitudinal_frequency_at_gamma_cm-1": 740, "frequencies_at_zone_boundary_cm-1": {"A": [16, 16, 19, 19, 67, 67, 87, 87, 93, 112, 237, 337, 355, 355, 366, 366, 376, 376, 394, 394, 662, 664, 694, 739], "M": [72, 75, 91, 105, 109, 128, 157, 159, 274, 276, 287, 290, 379, 383, 418, 436, 449, 493, 494, 499, 562, 576, 599, 634], "L": [72, 75, 90, 103, 112, 128, 156, 160, 274, 276, 288, 289, 378, 381, 419, 438, 447, 491, 496, 501, 561, 573, 603, 633]}, "dispersion_cm-1": {"(ζ, 0, 0)": {"ζ = 0": [0, 0, 0, 31, 31, 58, 58, 91, 92, 185, 202, 341, 358, 360, 360, 374, 379, 379, 394, 527, 572, 654, 690, 701], "ζ = 1/8*": [23, 40, 59, 61, 67, 67, 106, 115, 150, 187, 196, 335, 350, 364, 381, 390, 395, 405, 438, 530, 567, 642, 643, 686], "ζ = 1/4": [58, 60, 67, 83, 85, 99, 155, 175, 182, 213, 259, 330, 336, 369, 388, 412, 426, 448, 494, 520, 556, 583, 617, 674], "ζ = 3/8*": [69, 73, 83, 99, 100, 121, 157, 168, 235, 268, 284, 314, 361, 376, 404, 429, 443, 484, 497, 501, 556, 587, 592, 653], "ζ = 1/2": [72, 75, 91, 105, 109, 128, 157, 159, 274, 276, 287, 290, 379, 383, 418, 436, 449, 493, 494, 499, 562, 576, 599, 634]}, "(ζ, ζ, 0)": {"ζ = 0": [0, 0, 0, 31, 31, 58, 58, 91, 92, 185, 202, 341, 358, 360, 360, 374, 379, 379, 394, 527, 572, 654, 690, 701], "ζ = 1/6*": [62, 70, 71, 86, 89, 130, 154, 175, 210, 222, 281, 327, 347, 380, 399, 407, 415, 464, 505, 525, 547, 576, 608, 668], "ζ = 1/4": [76, 82, 87, 98, 101, 151, 152, 193, 257, 258, 339, 341, 356, 371, 433, 434, 440, 479, 503, 516, 546, 578, 588, 637], "ζ = 1/3*": [80, 92, 92, 94, 106, 146, 146, 241, 241, 254, 358, 358, 374, 402, 402, 451, 451, 476, 505, 517, 557, 557, 608, 608], "ζ = 1/2": [72, 75, 91, 105, 109, 128, 157, 159, 274, 276, 287, 290, 379, 383, 418, 436, 449, 493, 494, 499, 562, 576, 599, 634]}, "(0, 0, ζ)": {"ζ = 0": [0, 0, 0, 31, 31, 58, 58, 91, 91, 185, 202, 341, 358, 358, 360, 360, 379, 379, 394, 394, 654, 675, 690, 740], "ζ = 1/8*": [4, 4, 26, 30, 30, 59, 59, 91, 91, 171, 212, 341, 357, 357, 362, 362, 379, 379, 394, 394, 655, 674, 691, 740], "ζ = 1/4*": [9, 9, 27, 27, 51, 62, 62, 90, 90, 151, 225, 339, 356, 356, 364, 364, 378, 378, 394, 394, 656, 671, 692, 740], "ζ = 3/8*": [13, 13, 23, 23, 65, 65, 76, 88, 88, 129, 234, 338, 355, 355, 365, 365, 377, 377, 394, 394, 659, 667, 694, 739], "ζ = 1/2": [16, 16, 19, 19, 67, 67, 87, 87, 93, 112, 237, 337, 355, 355, 366, 366, 376, 376, 394, 394, 662, 664, 694, 739]}}, "density_of_states": {"bin_width_cm-1": 40, "percent_of_modes": [1, 11, 12, 7, 4, 3, 5, 3, 7, 9, 7, 6, 9, 4, 6, 4, 3, 1, 0]}, "mean_frequency_cm-1": 324, "mean_frequency_by_element_cm-1": {"Ag": 118, "In": 193, "Al": 341, "O": 456}, "debye_temperature_of_the_mean_frequency_K": 622, "widest_gap_cm-1": 10, "branch_groups": [{"branches": 20, "range_cm-1": [0, 531], "kinetic_energy_percent": {"O": 41, "Ag": 30, "In": 15, "Al": 14}}, {"branches": 4, "range_cm-1": [541, 740], "kinetic_energy_percent": {"O": 93}}], "zero_point_energy_meV_per_atom": 60.3, "vibrational_free_energy_meV_per_atom": {"50 K": 60, "100 K": 57, "200 K": 46, "298 K": 26, "600 K": -71, "1000 K": -256}, "vibrational_entropy_J_per_K_mol_atoms": {"50 K": 2.4, "100 K": 7.0, "200 K": 15.5, "298 K": 22.7, "600 K": 38.0, "1000 K": 50.2}, "isochoric_heat_capacity_J_per_K_mol_atoms": {"50 K": 4.5, "100 K": 9.0, "200 K": 16.0, "298 K": 19.7, "600 K": 23.4, "1000 K": 24.4}, "isochoric_specific_heat_at_298_K_J_per_g_K": 0.374, "mean_on_site_force_constant_N_per_m": {"Ag": 134, "In": 350, "Al": 207, "O": 212}, "rms_displacement_along_one_axis_at_298_K_Å": {"Ag": 0.098, "In": 0.073, "Al": 0.074, "O": 0.079}, "rms_displacement_along_one_axis_at_0_K_Å": {"Ag": 0.041, "In": 0.033, "Al": 0.047, "O": 0.053}, "rms_displacement_by_axis_at_298_K_Å": {"Ag": {"c": 0.069, "perpendicular to c": 0.109}, "In": {"c": 0.086, "perpendicular to c": 0.065}, "Al": {"c": 0.074, "perpendicular to c": 0.074}, "O": {"c": 0.074, "perpendicular to c": 0.082}}}, "ground_state": {"method": "r²SCAN", "program": "dft", "energy_above_hull_meV_per_atom": 96, "magnetic_order": "none"}, "notes_on_the_results": {"notes": ["The zone's boundary is listed only where a wave doubles the cell. The softest mode there has 59% of its kinetic energy on In, 25% on Ag and 16% on O, and moves the atoms mostly perpendicular to c."]}, "run_times": {"this_property": ["r²SCAN single point, 11 runs (8 atoms, 288 k-points): 8 to 24 s each on 4 vCPUs (AMD EPYC), summing to 3.8 min.", "r²SCAN single point, 51 runs: from 11 s (16 atoms, 144 k-points) to 34 s (32 atoms, 72 k-points) on 16 vCPUs (AMD EPYC), summing to 19 min.", "r²SCAN DFPT permittivity and Born charges with their ground state (8 atoms, 225 k-points, further k-points of its own for the field's response): 30 s on 4 vCPUs (Intel Xeon 6975P-C).", "phonopy, phonon spectrum and thermal properties from given force constants (8 atoms): 2 s on 4 vCPUs (AMD EPYC).", "phonopy, phonon density of states from given force constants (8 atoms): 2 s on 4 vCPUs (AMD EPYC).", "phonopy, phonon dispersion from given force constants (8 atoms): 2 s on 4 vCPUs (AMD EPYC).", "Together these used 5.3 vCPU-hours."]}}